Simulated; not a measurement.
{"formula": "K3AgSn3Se8", "space_group": "P4/nbm", "property": "band gap", "method": {"name": "HSE06, without phonons or spin–orbit coupling, but for the values that name the coupling", "program": "dft", "known_error": "In our tests on 80 compounds of Cu or Ag, HSE06 missed the measured gap by 0.35 eV on average, and was usually too narrow."}, "notes": ["HSE06's band edges were sought on its k-mesh, at points where the ground state's bands lie at or near their edges, and where its own levels pointed to a narrower gap. So a place that symmetry doesn't fix is usually taken from those bands, and is only rough.", "The change that spin–orbit coupling makes to the gap is from HSE06 made self-consistent with it.", "Coordinates of k are in the reciprocal axes of the conventional cell."], "values": {"band_gap_eV": 2.04, "gap_type": "indirect", "valence_top_at": "near k = (0.11, 0.1, 0.5)", "conduction_bottom_at": "Γ", "least_direct_gap_eV": 2.08, "least_direct_gap_at": "Γ", "band_gap_with_spin_orbit_eV": 1.97, "gap_type_with_spin_orbit": "indirect, but nearly direct", "least_direct_gap_with_spin_orbit_eV": 1.98}, "measured": ["Measured: band gap 1.8 eV."], "structure": {"origin_choice": 2, "cell": {"a": 8.066, "c": 13.462}, "sites": [["K", "2a", 0.25, 0.25, 0], ["K", "4g", 0.25, 0.25, 0.2707], ["Ag", "2c", 0.75, 0.25, 0], ["Sn", "2d", 0.75, 0.25, 0.5], ["Sn", "4h", 0.75, 0.25, 0.2397], ["Se", "8m", 0.0682, 0.9318, 0.1365], ["Se", "8m", 0.0826, 0.9174, 0.6252]], "relaxed_in": "r²SCAN+rVV10", "starting_structure": "a calculated one from the Materials Project"}, "ground_state": {"method": "r²SCAN+rVV10", "program": "dft", "energy_above_hull_meV_per_atom": 1, "band_gap_eV": 1.46, "band_gap_with_spin_orbit_eV": 1.4, "magnetic_order": "none"}, "notes_on_the_results": {"notes": ["At their nearest, the two edges' k-points lie 0.26 Å⁻¹ apart."]}, "run_times": {"this_property": ["HSE06 single point with band energies (30 atoms, 18 k-points, bands at 6 k-points): 39 s on 32 vCPUs (AMD EPYC).", "HSE06 single point with band energies (30 atoms, 4 k-points, bands at 2 k-points): 40 s on 16 vCPUs (AMD EPYC).", "HSE06+SOC single point with band energies (30 atoms, 4 k-points, bands at 2 k-points): 1.8 min on 32 vCPUs (AMD EPYC).", "Together these used 88 vCPU-minutes."]}}